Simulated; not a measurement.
{"step": "Ti(CH3)Cl3* → TiCl3* + CH3*", "face": "C54-TiSi₂(111)", "about": "Part of a network of reactions for the thermal atomic layer deposition of TiSi2 on itself. The slab was cut from the crystal at rev-vdW-DF2's lattice (a = 4.805, b = 8.267, c = 8.541 Å), and is 6.9 Å thick, with its lowest 42% of atoms held and Si outermost. In rev-vdW-DF2 it had the lowest surface energy of 26 endings of 9 low-index faces that aren't polar, each in its smallest cell, at chemical potentials midway between those of the film's equilibria with its two neighbouring solids. In rev-vdW-DF2's tests of this slab with Cl, CO and an adatom, a finer k-mesh than the energies' moved an energy of adsorption by up to 0.01 eV (1.1%), a wider cell (where the site was the same) by 0.006 eV (0.5%), and more held layers by 0.04 eV (3.5%), where the percentages are of those energies' mean size. The film is taken to be this form of the crystal, though it may grow in another, or be amorphous.", "method": "Plane-wave PAW DFT in our DFT code. rev-vdW-DF2 made the structures and vibrations, from starts that learned potentials proposed, and r²SCAN+rVV10, optB88-vdW and RPBE are single points on those structures. optB88-vdW is close kin to rev-vdW-DF2, so their agreement shows little, and RPBE has no dispersion, so it binds large fragments too weakly. A star marks what is adsorbed. Each fragment is alone in its cell on a clean face, where a film that grows is crowded and rough. Energies are electronic, with no zero-point energy unless they say so. The slab is Ti24Si48, with its lowest 30 atoms held, in a cell of 1.36 nm² by 22.5 Å, with a dipole correction. Its k-mesh is 2×2 shifted for structures and 3×3 for energies, which are extrapolated from a Gaussian smearing of 0.2 eV. Each energy had a search for lower electronic states. rev-vdW-DF2's also tested for a magnet, and the other methods have spin only where it found one. Wavenumbers are with the slab held still, so by the reduced mass the stretch of a bond to one of its atoms is too low, by up to about half where that atom is much the lighter. Reactants and products are each at their lowest found, and apart, from runs that aren't among those timed here. For a metal complex that any cycle doses, a whole silane, H2, O2, O3 and N2O, that is only among the forms in which it lands from the gas. Free molecules and solids were relaxed in rev-vdW-DF2 too, in cells and meshes of their own, and each method has one cutoff for them and the slab. Atoms count as bonded within 1.22 times the sum of their covalent radii plus 0.1 Å, and hollows of different stacking aren't told apart.", "search": "The learned potential PET-MAD began 18 scans and 40 guesses with the bonds half made, and refined the lowest, which it also tried at 24 other places. Another learned potential climbed from 32 copies of the lowest tops. DFT tried 3 of the lowest paths, and a lower one may exist. Moves between sites and conformers are taken to be faster than the step. One calculator jumped between all these structures, which is the likely cause of any warning on its trajectory's energy.", "known_errors": ["Against 15 barriers of small molecules on Ru, Rh, Ir and NiAl, derived from measurements (three are those of functionals that match molecular beams, one of them RPBE), the mean absolute error was 0.41 eV (46% of the mean size) in rev-vdW-DF2, 0.50 (55%) in r²SCAN+rVV10, 0.35 (39%) in optB88-vdW and 0.16 (18%) in RPBE. On average rev-vdW-DF2 put the 7 from the gas 0.56 eV (77%) too low, the 5 splittings on the surface 0.29 eV (31%) too low and the 3 recombinations 0.28 eV (22%) too high. In rev-vdW-DF2, 29 differences between them of over 0.2 eV (0.87 on average) were 58% off, and 86% had the right sign. So rev-vdW-DF2 missed our pass mark (0.2 eV and 25%, with differences under 50% off and 85% right in sign). RPBE met it. Trends between faces are barely tested. No measured case had a halogen, a precursor or a large ligand, or was on Mo or a silicide.", "In all 26 whole reactions that were checked against tabulated enthalpies (of metal halides, carbonyls and RuO₄), all four methods put the way from the gaseous precursor to the film too far uphill, by a mean 1.6 to 1.9 eV a molecule (47% to 57% of the mean size). Their spread doesn't show this error, and how it's shared among the steps is unknown.", "A random 162 steps were searched again on PET-MAD alone, about three times as hard and from another seed. In rev-vdW-DF2 its top was over 0.1 eV lower (about 14% of a typical barrier) in 24, and that much higher in 11. Only 10 of the lower ones were converged saddles that lead to the products, and those were at most 0.5 eV lower.", "As a test of the program alone, VASP made r²SCAN+rVV10 single points on the same structures for 1099 steps of smaller fragments without spin. Its barriers differed from our DFT code's by a mean 0.004 eV (0.6% of their mean size), and by at most 0.03."], "outcome": "The top is a saddle that was converged on DFT's forces, with a negative curvature along its mode. DFT relaxations from its two sides gave the structures before and after it. Those could stop at 0.05 eV/Å, so either may be a shelf and no true minimum.", "top_above_the_reactants_eV": {"rev-vdW-DF2": 0.16, "r²SCAN+rVV10": 0.15, "optB88-vdW": 0.2, "RPBE": 0.42, "range": "0.27 eV, 116% of their mean size (0.05 eV without RPBE)"}, "top_above_the_free_molecule_eV": {"rev-vdW-DF2": -0.95, "r²SCAN+rVV10": -0.93, "optB88-vdW": -0.94, "RPBE": 0.51, "range": "1.46 eV, 175% of their mean size (0.02 eV without RPBE)", "signs": "differ, but only by RPBE's"}, "reaction_energy_eV": {"rev-vdW-DF2": -0.31, "r²SCAN+rVV10": -0.34, "optB88-vdW": -0.28, "RPBE": -0.34, "range": "0.06 eV, 19% of their mean size (0.06 eV without RPBE)", "signs": "agree"}, "rates": {"about": "By transition-state theory, at kT/h over the highest in free energy of the top and the two sides, with no tunnelling, diffusion or count of equivalent paths. Where two fragments meet, a constant is per site, and is to be multiplied by both coverages. The adsorbate's atoms vibrate harmonically on a rigid slab, with imaginary modes and those under 50 cm⁻¹ raised to that, which understates the entropy of what is loosely bound.", "°C": [200, 300, 400], "forward": {"rev-vdW-DF2_zero_point_change_to_the_top_eV": -0.01, "rev-vdW-DF2_prefactor_over_the_top_at_300_°C_per_s": "2.4e+12", "log10_rate_constant_per_s": {"rev-vdW-DF2": [10.9, 11.1, 11.3], "r²SCAN+rVV10": [10.9, 11.2, 11.4], "optB88-vdW": [10.3, 10.7, 11.0], "RPBE": [8.0, 8.8, 9.3], "range": [2.9, 2.4, 2.1], "range_without_RPBE": [0.6, 0.5, 0.4]}}, "backward": {"rev-vdW-DF2_zero_point_change_to_the_top_eV": 0.0, "rev-vdW-DF2_prefactor_over_the_top_at_300_°C_per_s": "5.4e+11", "log10_rate_constant_per_s": {"rev-vdW-DF2": [6.8, 7.7, 8.3], "r²SCAN+rVV10": [6.5, 7.4, 8.1], "optB88-vdW": [6.5, 7.4, 8.1], "RPBE": [3.6, 5.0, 6.0], "range": [3.2, 2.7, 2.3], "range_without_RPBE": [0.3, 0.3, 0.2]}}, "from_the_gas": {"about": "Of an ideal gas that is trapped at every collision, and then either leaves or takes this step, on 15 sites a nm².", "collisions_per_site_and_s_at_10_Pa": [6200.0, 5600.0, 5200.0], "log10_chance_per_collision": {"rev-vdW-DF2": [0.0, 0.0, 0.0], "r²SCAN+rVV10": [0.0, 0.0, 0.0], "optB88-vdW": [0.0, 0.0, 0.0], "RPBE": [-11.8, -10.6, -9.7], "range": [11.8, 10.6, 9.7], "range_without_RPBE": [0.0, 0.0, 0.0]}}}, "in_rev-vdW-DF2": {"apart": {"Ti(CH3)Cl3*": "Ti to 3 Si and 1 Ti; C to 1 Si; Cl to 1 Si", "TiCl3*": "Ti to 2 Si and 1 Ti", "CH3*": "C to 1 Si"}, "along_the_path": {"before": {"eV_against_the_top_on_the_structures_mesh": -0.08, "parting_Ti1–C2_Å": 2.5, "bonded": "Ti to 2 Si and 1 Ti; C to 1 Si; Cl to 1 Ti (×2)"}, "top": {"eV_against_the_top_on_the_structures_mesh": 0.0, "parting_Ti1–C2_Å": 3.06, "bonded": "Ti to 2 Si and 2 Ti; C to 1 Si; Cl to 1 Ti (×2)"}, "after": {"eV_against_the_top_on_the_structures_mesh": -0.15, "parting_Ti1–C2_Å": 4.03, "bonded": "Ti to 2 Si and 2 Ti; C to 1 Si; Cl to 1 Ti (×2)"}}, "at_the_top": {"bonds_to_the_slab_Å": {"Ti1–Si(s)": [2.48, 3.05], "Ti1–Ti(s)": [3.04, 3.36], "C2–Si(s)": [1.93], "Cl7–Ti(s)": [2.56], "Cl8–Ti(s)": [2.67]}, "own_bonds_Å": {"C2–H3": 1.1, "C2–H4": 1.1, "C2–H5": 1.1, "Ti1–Cl6": 2.26, "Ti1–Cl7": 2.38, "Ti1–Cl8": 2.37}, "bader_charge_e": -0.97, "bader_charges_e": {"Ti1": 1.52, "C2": -0.68, "H3": 0.04, "H4": -0.02, "H5": 0.04, "Cl6": -0.59, "Cl7": -0.64, "Cl8": -0.64}, "work_function_eV": {"clean": 4.68, "with_it": 4.76}, "d_band_centre_of_the_bonded_atoms_when_clean_eV": 1.1, "largest_move_of_a_slab_atom_Å": 0.83, "wavenumbers_cm-1": "98i 47 70 82 92 105 135 141 159 174 206 264 265 321 376 480 681 696 1221 1358 1384 2891 2965 3013", "structure_Å": "Ti1 0.00 0.00 1.27; C2 2.33 1.72 2.26; H3 2.19 2.81 2.38; H4 1.52 1.23 2.83; H5 3.27 1.41 2.73; Cl6 -1.52 -1.18 2.46; Cl7 1.87 -1.41 1.70; Cl8 -0.92 2.12 1.77; Ti(s) -1.35 -0.72 -1.72; Ti(s) 1.67 -1.41 -0.84; Si(s) 0.63 0.90 -0.96; Si(s) 2.55 1.41 0.37; Ti(s) -1.44 2.33 -0.84"}}, "notes_on_the_results": {"doubts": ["The top moves an atom of the slab by 0.83 Å, so it doesn't simply lie on the face as that was cut."]}, "run_times": ["a search for a fragment's poses with the learned potential PET-MAD (80 atoms): 758 s on 16 vCPUs (AMD EPYC).", "a search for a step's saddles with the learned potential PET-MAD (80 atoms): 1,007 s on 16 vCPUs (AMD EPYC).", "rev-vdW-DF2 search for a saddle and its ends in our DFT code, with the learned potential PET-MAD choosing the steps, 2 runs (80 atoms): 226 to 911 s each on 16 vCPUs (AMD EPYC).", "rev-vdW-DF2 relaxation of a slab in our DFT code (72 atoms): 25 s on 16 vCPUs (AMD EPYC).", "rev-vdW-DF2 single point on a slab in our DFT code, with a search for lower electronic states, 3 runs (72 to 80 atoms): 15 to 341 s each on 16 vCPUs (AMD EPYC).", "r²SCAN+rVV10 single point on a slab in our DFT code, with a search for lower electronic states, 2 runs (72 to 80 atoms): 68 to 218 s each on 16 vCPUs (AMD EPYC).", "optB88-vdW single point on a slab in our DFT code, with a search for lower electronic states, 2 runs (72 to 80 atoms): 23 to 61 s each on 16 vCPUs (AMD EPYC).", "RPBE single point on a slab in our DFT code, with a search for lower electronic states, 2 runs (72 to 80 atoms): 31 to 41 s each on 16 vCPUs (AMD EPYC).", "searches for saddles and their ends with a learned potential, and not DFT (80 atoms): 44 s on one shared H100.", "rev-vdW-DF2 force constants of an adsorbate by finite differences in our DFT code, 2 runs (80 atoms): 310 to 418 s each on 16 vCPUs (AMD EPYC)."]}